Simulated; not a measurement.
{"molecule": "Ca(O2CH)", "what": "The cross section and rate for the ionisation of (formato)calcium by electrons, with its polarisability, in the gas", "formula": "CHCaO2", "ligands": {"O2CH": "formato"}, "about": "Each species is calculated as one molecule in vacuum, in its lowest form found. Molecules are chosen to fill series, and some have never been made.", "series": ["The ions of M(O2CH), in the gas", "The ions of CaX, in the gas"], "method": {"structure": "The lowest form found of the neutral, a doublet, from starts that the learned potential OrbMol-v2 proposed. It was relaxed in ωB97X-D3(BJ), in PySCF.", "cross_section": "The binary-encounter-Bethe (BEB) model of Kim and Rudd (Phys. Rev. A 50, 3954), a formula with no fitted constant, on the binding and kinetic energies of Hartree–Fock orbitals from PySCF 2.15.1. Those are in def2-TZVP. The level with the largest share (94%) of the orbital that ωB97X-D3(BJ)'s ion lacks is moved to ωB97M-V's vertical ionisation energy, as is any that lies above that, and the others keep Hartree–Fock's energies, which are often too deep. The rates depend strongly on those levels, so they're rougher than the peak. It's the total over all the ions that a collision gives, but leaves out excitation followed by autoionisation. Orbitals of like energies are listed together. Atoms beyond Ne have that basis uncontracted, and SBKJC core potentials, after Huo and Kim (Chem. Phys. Lett. 319, 576). Ionisation from those cores is left out.", "on_G₀W₀'s_levels": "The same sum, on ωB97X-D3(BJ)'s orbitals in that basis, with their binding energies from PySCF's G₀W₀ (density-fitted, by analytic continuation), and with no level moved. Each estimates a band of the photoelectron spectrum, without spin–orbit coupling, though beyond about 20 eV a real band often breaks up into satellites. Levels that DFT puts deeper than 40 eV only keep DFT's energies, and are marked so. A level's make-up is Löwdin's, in the free atoms' orbitals. Each spin has levels of its own, which only roughly stand for the ion's multiplets.", "dipole_and_polarisability": "ωB97M-V without its VV10 term, in PySCF, with all electrons in x2c-TZVPPall and diffuse functions. The polarisability is the electronic part alone, from the dipole in small static fields."}, "checks_against_measurements": ["On 13 measured peak cross sections of main-group molecules (etchants, CO2 and halides of Si, Ga, Ge and Sn), BEB on Hartree–Fock's levels is off by a mean of 1.54 Å² (20.6%), and it misses the limits that were set beforehand (20% in values, 50% in their differences, and 85% of those with the right sign). Its mean signed error is -9.8%, and its largest is 3.71 Å². Its differences between related molecules are 38% off, and 10 of the 11 that are clearly not zero have the right sign. On those 13, BEB on G₀W₀'s levels is off by 22.7%, and misses the limits too. On 7 more (alcohols, oxides of nitrogen and C2H2), which are too few to judge, the two are off by 12.5% and 20.6%, or 16.1% and 19.5% with a rough value for SiMe4.", "The rates, and the cross sections away from the peak, aren't checked.", "On 240 measured photoelectron bands up to 20 eV, of 50 small closed-shell molecules with no metal (matched in order), G₀W₀ is off by a mean of 0.24 eV (1.6%) and at most 1.0 eV, which passes the limit of 3% that was set beforehand. On 58 measured first bands of closed shells, many with heavy atoms, G₀W₀ is off by a mean of 0.15 eV (1.3%) and at most 0.5 eV, which passes the limit of 3% that was set beforehand. Radicals' aren't checked.", "On 16 measured polarisabilities (of hydrides, halides, three metallocenes and OsO4), ωB97M-V is off by a mean of 0.31 Å³ (3.6%), which passes the limit of 6% that was set beforehand, as do its trends. It had no case like this one, so this counts as unchecked."], "vertical_ionisation_energy_eV": {"ωB97M-V": 5.47, "PBE0-D3(BJ)": 5.61, "r²SCAN-D4": 5.51, "B2GP-PLYP-D3(BJ)": 5.6, "CCSD(T)": 5.6}, "Hartree–Fock_orbitals_[binding_eV,kinetic_eV,electrons]": [[5.6, 4.0, 1, "moved to the ionisation energy"], [12.4, 60.0, 2], [13.0, 54.8, 2], [13.1, 65.6, 2], [16.5, 45.7, 2], [17.8, 61.4, 2], [19.0, 54.6, 2], [22.3, 49.3, 2], [35.9, 77.0, 2], [38.9, 68.0, 2], [309.6, 436.2, 2], [559.1, 794.4, 4]], "BEB_cross_section_Å²": {"8 eV": 1.8, "10 eV": 2.77, "12 eV": 3.39, "15 eV": 4.25, "20 eV": 5.47, "30 eV": 7.11, "50 eV": 8.19, "70 eV": 8.26, "100 eV": 7.84, "200 eV": 6.16, "500 eV": 3.64, "1000 eV": 2.22}, "its_peak": {"eV": 62, "Å²": 8.29}, "BEB_rate_coefficient_for_Maxwellian_electrons_m³_per_s": {"kT = 2 eV": {"value": 3.6e-15, "with_the_methods'_highest_and_lowest_ionisation_energies": [3.2e-15, 3.6e-15]}, "kT = 3 eV": {"value": 1.2e-14, "with_the_methods'_highest_and_lowest_ionisation_energies": [1.1e-14, 1.2e-14]}, "kT = 5 eV": {"value": 3.4e-14, "with_the_methods'_highest_and_lowest_ionisation_energies": [3.2e-14, 3.4e-14]}, "kT = 10 eV": {"value": 9.5e-14, "with_the_methods'_highest_and_lowest_ionisation_energies": [9.1e-14, 9.5e-14]}}, "on_G₀W₀'s_levels": {"G₀W₀_levels_[binding_eV,kinetic_eV,electrons,make-up]": [[5.8, 4.8, 1, "79% Ca 4s"], [11.4, 64.7, 4, "98% O 2p"], [11.8, 56.0, 2, "74% O 2p"], [15.2, 45.5, 2, "60% O 2p, 37% C 2p"], [16.0, 62.8, 2, "76% O 2p"], [16.8, 57.8, 2, "57% O 2p"], [20.1, 47.9, 2, "24% C 2p, 22% O 2p"], [30.3, 78.3, 2, "68% O 2s, 28% C 2p"], [33.2, 68.4, 2, "55% O 2s, 25% C 2s"], [283.0, 435.5, 2, "99% C 1s", "DFT's"], [522.6, 793.8, 4, "100% O 1s", "DFT's"]], "BEB_cross_section_Å²": {"8 eV": 1.31, "10 eV": 2.19, "12 eV": 2.87, "15 eV": 3.97, "20 eV": 5.55, "30 eV": 7.53, "50 eV": 8.9, "70 eV": 9.04, "100 eV": 8.62, "200 eV": 6.79, "500 eV": 4.02, "1000 eV": 2.45}, "its_peak": {"eV": 64, "Å²": 9.06}, "BEB_rate_coefficient_for_Maxwellian_electrons_m³_per_s": {"kT = 2 eV": 2.7e-15, "kT = 3 eV": 9.4e-15, "kT = 5 eV": 3.1e-14, "kT = 10 eV": 9.5e-14}, "agreement": "Its first level, at 5.80 eV, is 6% above ωB97M-V's vertical ionisation energy. Its peak is 9% above that on Hartree–Fock's levels, and its rate at kT = 3 eV is 18% below theirs."}, "in_ωB97M-V": {"dipole_moment_D": 0.83, "mean_polarisability_Å³": 20.0}, "atoms_in_ωB97X-D3(BJ)_Å": "Ca 0.000 0.000 0.000; O 0.234 2.271 -0.071; C -0.891 2.396 0.488; O -1.602 1.407 0.820; H -1.269 3.410 0.695", "run_times": ["ωB97X-D3(BJ) relaxations of a neutral species, with its vibrations, and its single points in four functionals and with spin–orbit coupling, and its ions at that structure, its Hartree–Fock orbitals and its dipole in small fields, in PySCF (5 atoms): 306 s on 4 vCPUs (AMD EPYC).", "ωB97X-D3(BJ) single points of a neutral and its cation, with the neutral's Hartree–Fock orbitals and G0W0 levels, in PySCF (5 atoms): 26 s on 4 vCPUs (AMD EPYC)."]}